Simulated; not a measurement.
{"formula": "Sr2Zn2O2SeS", "space_group": "P3m1", "property": "electronic permittivity and Born charges", "method": {"name": "HSE06 perturbation theory, with the ions held, on the structure from r²SCAN", "program": "dft", "known_error": "In our tests of HSE06 on 19 crystals without moments, the electronic permittivity was typically 2% from the measured one, and at worst 35% too low."}, "notes": ["The indices and the reflectance, at normal incidence, hold well below the gap and above the vibrations, and the polarisability is by Clausius and Mossotti's relation. A single permittivity is a mean over directions, and the single index and the reflectance follow from the mean electronic permittivity. The principal indices are listed lowest first, and the birefringence is their spread.", "Tensors have x along a and y in the plane of a and b, and a Born tensor is that of the atom at its site's listed position, with a row for each direction of the field. An element's sites are numbered in the structure's order.", "The structure's stability wasn't tested in HSE06.", "The remaining notes are on the crystal's structure and ground state.", "The gap in r²SCAN is typically 20 to 30% too narrow, by our tests."], "caution": "Some of these results are doubtful; see the notes after them.", "structure": {"cell": {"a": 3.968, "c": 11.684}, "sites": [["Sr", "1a", 0, 0, 0], ["Sr", "1b", "1/3", "2/3", 0.4887], ["Zn", "1c", "2/3", "1/3", 0.2643], ["Zn", "1c", "2/3", "1/3", 0.7754], ["O", "1c", "2/3", "1/3", 0.4257], ["O", "1c", "2/3", "1/3", 0.9369], ["Se", "1a", 0, 0, 0.6931], ["S", "1b", "1/3", "2/3", 0.1945]], "relaxed_in": "r²SCAN", "starting_structure": "a calculated one from the Open Quantum Materials Database"}, "values": {"electronic_permittivity": 4.39, "refractive_index": 2.1, "principal_refractive_indices": [1.968, 2.156, 2.156], "birefringence": 0.188, "reflectance_below_the_gap": 0.125, "electronic_polarisability_Å3_per_formula_unit": 20.2, "electronic_permittivity_tensor": [[4.65, 0, 0], [0, 4.65, 0], [0, 0, 3.87]], "born_charges_e": [{"site": "Sr1", "mean": 2.5, "tensor": [[2.46, 0, 0], [0, 2.46, 0], [0, 0, 2.58]]}, {"site": "Sr2", "mean": 2.49, "tensor": [[2.45, 0, 0], [0, 2.45, 0], [0, 0, 2.56]]}, {"site": "Zn1", "mean": 2.05, "tensor": [[2.2, 0, 0], [0, 2.2, 0], [0, 0, 1.75]]}, {"site": "Zn2", "mean": 1.99, "tensor": [[2.17, 0, 0], [0, 2.17, 0], [0, 0, 1.63]]}, {"site": "O1", "mean": -2.36, "tensor": [[-2.2, 0, 0], [0, -2.2, 0], [0, 0, -2.69]]}, {"site": "O2", "mean": -2.38, "tensor": [[-2.21, 0, 0], [0, -2.21, 0], [0, 0, -2.72]]}, {"site": "Se", "mean": -2.09, "tensor": [[-2.4, 0, 0], [0, -2.4, 0], [0, 0, -1.48]]}, {"site": "S", "mean": -2.2, "tensor": [[-2.48, 0, 0], [0, -2.48, 0], [0, 0, -1.64]]}]}, "ground_state": {"method": "r²SCAN", "program": "dft", "energy_above_hull_meV_per_atom": 3, "magnetic_order": "none"}, "notes_on_the_results": {"notes": ["Those differ slightly, which adds to the error of any difference between the runs, and can by itself fail a check.", "The field's k-mesh was a little too coarse. So HSE06's response is corrected by two thirds of the change that r²SCAN shows from that mesh to a converged one, since HSE06's electronic permittivity changed by about that share in our tests. Uncorrected, the mean electronic permittivity is 4.34."]}, "run_times": {"this_property": ["HSE06 single point (8 atoms, 36 k-points): 12 s on 16 vCPUs (AMD EPYC).", "HSE06 DFPT permittivity and Born charges with their ground state (8 atoms, 36 k-points): 3.3 min on 16 vCPUs (AMD EPYC).", "r²SCAN DFPT permittivity and Born charges with their ground state (8 atoms, 36 k-points): 47 s on 4 vCPUs (AMD EPYC).", "r²SCAN DFPT permittivity and Born charges with their ground state (8 atoms, 144 k-points, further k-points of its own for the field's response): 23 s on 16 vCPUs (AMD EPYC).", "Together these used 66 vCPU-minutes."]}}